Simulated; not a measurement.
{"formula": "La3Cu4Ga4", "space_group": "Immm", "property": "optical response and colour of a metal", "method": {"name": "r²SCAN", "program": "dft", "known_error": "In our tests on 21 metals, its reflectance near 633 nm missed the measured one by 4 percentage points in the median, but by 19 to 28 in copper, TiN and AuAl₂, and in an earlier test by 38 in VN."}, "notes": ["The spectrum is that of independent particles, without local fields or spin–orbit coupling. The free electrons' damping isn't calculated, but taken as 0.1 eV. The transitions between bands are smeared by 0.1 eV, and their lifetimes, which would smooth peaks and dips, are left out.", "A reflectance is a flat surface's at normal incidence, and the colour is that of its mirror reflection in daylight. They and ε are means over polarisations. The film is free-standing and has that mean ε, and the sunlight is AM1.5G. The sphere is far smaller than the wavelength, and a value for a range is a mean over photon energy.", "r²SCAN puts the filled d bands of Cu too high, so any transitions from them begin too low, in a true metal by some tenths of an eV. r²SCAN misplaces the f levels of La, so the transitions from or to them are unreliable.", "The lowest plasmon is taken as the first energy at which ε₁ rises through zero with an ε₂ under 2, or under 5 if that zero is sharp. The strongest peak of energy loss can lie far higher. Over 8 eV ε₁ often grazes zero, so the plasmon can be many eV wide, and another zero could have counted. Its energy hasn't been tested against measurement."], "structure": {"cell": {"a": 4.236, "b": 4.335, "c": 24.829}, "sites": [["La", "2a", 0, 0, 0], ["La", "4j", 0.5, 0, 0.3473], ["Cu", "4i", 0, 0, 0.2498], ["Cu", "4j", 0.5, 0, 0.0997], ["Ga", "4i", 0, 0, 0.4484], ["Ga", "4j", 0.5, 0, 0.1999]], "relaxed_in": "r²SCAN", "starting_structure": "a calculated one from the Alexandria database"}, "values": {"unscreened_plasma_energy_of_free_electrons_eV": 3.73, "least_unscreened_plasma_energy_over_polarisations_eV": 2.85, "polarisation_of_plasmon_and_onset": "along a", "lowest_plasmon_eV": 12.85, "interband_onset_eV": null, "reflectance_percent": {"450 nm": 43, "550 nm": 46, "633 nm": 53, "650 nm": 56}, "permittivity_at_633_nm": {"ε1": -3.9, "ε2": 9.7}, "interband_ε2": {"0.5 eV": 73, "0.75 eV": 47, "1 eV": 37, "1.25 eV": 25, "1.5 eV": 16, "2 eV": 9.5, "3 eV": 8.7, "5 eV": 7.7}, "plasmonic_quality_−ε1/ε2_at_633_nm": 0.4, "colour_CIELAB": {"L*": 74, "a*": 3, "b*": 4, "C*": 4}, "sunlight_absorbed_by_an_opaque_piece_percent": 40, "daylight_through_a_10_nm_film_percent": 39, "width_of_hyperbolic_range_eV": 0.0, "absorption_of_a_small_sphere_in_water_um2_per_um3": {"400 to 700 nm": 25, "700 to 1350 nm": 6.1}, "mean_interband_ε2_from_800_to_2500_nm": 37}, "ground_state": {"method": "r²SCAN", "program": "dft", "energy_above_hull_meV_per_atom": 35, "magnetic_order": "none"}, "notes_on_the_results": {"notes": ["The free electrons' plasma energy is 3.73 eV (4.2 along a, 4.0 along b and 2.9 along c). The plasmon is given for light polarised along a, where the crystal conducts best. That polarisation's ε₁ first rises through zero at 2.01 eV, but with an ε₂ of 11 that is too damped to count as a plasmon. The lowest zero that is sharp, or has little loss, is the plasmon at 12.85 eV.", "For light polarised along a, the ε₂ of the transitions between bands is already over 1 at 0.3 eV, the lowest energy that is looked at, so no onset is given. A clear window, in which it stays under 1 just above the plasmon, is looked for only where the plasmon lies under 5 eV.", "At 633 nm, by axis, ε is −0.97 + 11i along a, −4.9 + 11i along b and −5.8 + 7.7i along c. Depending on the polarisation, it reflects 45% along a, 55% along b and 58% along c, a contrast of 13 points.", "The absorption of a small sphere of it in water has no strong, clear peak between 0.5 and 5 eV, but rises to 61 μm² per μm³ by 5 eV. The sphere's plasmon needs ε₁ near −3.5 and a small ε₂.", "From 4.20 eV to 5.04 eV, ε₁ is negative for one polarisation and positive for another, and that is the widest of several such stretches. But to count as hyperbolic it has to be larger in size than ε₂ in both, and no such range is 0.05 eV wide. Within that stretch it comes nearest at 4.33 eV, where ε is −1.0 + 9.8i along a, 0.44 + 8.6i along b and 0.87 + 8.7i along c."]}, "run_times": {"this_property": ["r²SCAN single point with independent-particle optics (11 atoms, 256 k-points, 128-point k-mesh for the optics, 186 bands, k·p interpolation between the k-points): 3.8 min on 4 vCPUs (AMD EPYC)."]}}